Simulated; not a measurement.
{"formula": "Mn2NbSi", "space_group": "Fm-3m", "property": "relaxed structure and formation energy", "method": {"name": "r²SCAN", "program": "dft", "known_error": "On magnetic metals in our tests, it missed measured formation enthalpies by 0.08 eV per atom and volumes by 2% on average. Its competing phases and elements may have used any of our builds. Put on one zero, their energies agreed within 0.13 meV per atom in nine of ten, but about one magnetic run in fifty ended in another state."}, "notes": ["A learned potential took the relaxation's first steps, and DFT finished it. No distortion of lower symmetry was looked for, except any that an order of spins or orbitals brings, so the crystal may be unstable against one.", "The hull is built from a list of measured and predicted phases of these elements, in the same method. Most of those were relaxed by a learned potential and then loosely by DFT, which in a few left the potential's cell as it was.", "In our tests the cohesive energies of 22 transition metals missed by 0.4 eV per atom on average, and a compound carries its elements' errors in proportion.", "The states at the Fermi level are averaged over about 0.1 eV.", "Our list of phases has no other structure of this formula, so none was compared.", "r²SCAN can give a metal moments that are too large, or that the real one lacks, and can choose the wrong order.", "r²SCAN's large moments on Mn made several metals' volumes over 5% too large in our tests."], "structure": {"cell": {"a": 6.078}, "sites": [["Mn", "8c", 0.25, 0.25, 0.25], ["Nb", "4a", 0, 0, 0], ["Si", "4b", 0.5, 0.5, 0.5]], "relaxed_in": "r²SCAN", "before_relaxation": {"source": "a calculated one from the Open Quantum Materials Database", "space_group": "Fm-3m", "cell": {"a": 5.866}, "sites": [["Mn", "8c", 0.25, 0.25, 0.25], ["Nb", "4a", 0, 0, 0], ["Si", "4b", 0.5, 0.5, 0.5]]}}, "values": {"formation_energy_eV_per_atom": -0.225, "energy_above_hull_meV_per_atom": 232, "cohesive_energy_eV_per_atom": 4.61, "band_gap_eV": 0.0, "states_at_fermi_level_per_eV_per_atom": 0.34, "unenhanced_sommerfeld_coefficient_mJ_per_K2_per_mol_of_atoms": 0.79, "density_g_per_cm3": 6.83, "volume_Å3_per_atom": 14.04, "magnetic_order": "ferrimagnetic", "kind_of_order_is_decided_in_this_method": false, "net_moment_μB_per_formula_unit": 5.2, "dimensions_of_bonding": 3, "is_polar": false, "nearest_neighbours_Å": {"Mn–Nb": 2.63, "Mn–Si": 2.63}, "neighbours": {"Mn": "4 Nb at 2.63 Å, 4 Si at 2.63 Å and 6 Mn at 3.04 Å", "Nb": "8 Mn at 2.63 Å and 6 Si at 3.04 Å", "Si": "8 Mn at 2.63 Å and 6 Nb at 3.04 Å"}, "lowest_mixture_of_other_formulas": [{"formula": "NbMnSi", "space_group": "Pnma", "share_of_atoms": 0.75, "formation_energy_eV_per_atom": -0.61, "structure_is_by_analogy": true}, {"formula": "Mn", "share_of_atoms": 0.25}], "energy_above_that_mixture_meV_per_atom": 232}, "notes_on_the_results": {"notes": ["The search of orders reached a lower form with another magnetic state, so the kind of order isn't decided.", "The search of magnetic orders also led to another form, with space group Fm-3m and 12.41 Å³ per atom, which is 10 meV per atom lower, and which the energy above the hull doesn't count. That form is ferromagnetic, with moments of up to 0.67 μB within atomic spheres.", "The formation energy is relative to antiferromagnetic δ-Mn (lower in r²SCAN than its usual form), bcc Nb and diamond Si."]}, "run_times": {"relaxation_and_ground_state": ["The learned potential PET-OMat, first guess at the structure, which DFT may not use (4 atoms): 11 s on 4 vCPUs (AMD EPYC).", "r²SCAN single point, 3 runs (4 atoms, spin-polarised): from 4 s (6×6×6 k-mesh) to 37 s (9×9×9 k-mesh, light settings) on 4 vCPUs (Intel Xeon), summing to 48 s.", "r²SCAN relaxation (4 atoms, 9×9×9 k-mesh, spin-polarised, 6 steps): 9 s on 4 vCPUs (Intel Xeon).", "r²SCAN relaxation, 4 runs (spin-polarised): from 9 s (8 atoms, 392 k-points, 4 steps) to 13 s (8 atoms, 392 k-points, 10 steps) on 16 vCPUs (AMD EPYC), summing to 43 s.", "r²SCAN single point, 10 runs (spin-polarised): from 5 s (4 atoms, 9×9×9 k-mesh, light settings) to 23 s (8 atoms, 810 k-points) on 4 vCPUs, summing to 2.4 min.", "r²SCAN single point (16 atoms, 256 k-points, spin-polarised, light settings): 8 s on 16 vCPUs (AMD EPYC).", "r²SCAN single point with band energies (4 atoms, 16×16×16 k-mesh, bands at 132 k-points, spin-polarised): 14 s on 4 vCPUs (Intel Xeon).", "Together these used 28 vCPU-minutes."]}}